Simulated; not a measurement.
{"formula": "Ag2FeSnS4", "space_group": "I-42m", "property": "piezoelectric response", "method": {"name": "r²SCAN, from the Berry phases and stresses of strained cells, the Born charges and the vibrations at Γ, at 0 K, with those charges from Berry phases, and with the electronic permittivity in PBEsol+U (U = 3.5 eV on Fe), in its magnetic order and averaged over that order's domains", "program": "dft", "known_error": "In our tests of r²SCAN on three crystals like wurtzite, d₃₃ was 2 to 20% from the measured one, and a soft crystal's coefficients, or those whose electrons' and atoms' parts largely cancel, can be much further off; none of those tests was on a magnet."}, "notes": ["The coefficients are the independent ones of one structural domain, in Voigt's notation, with x along a and y in the plane of a and b. e is for a held strain, and d for a free crystal.", "The values leave out spin–orbit coupling.", "The remaining notes are on the crystal's structure and ground state.", "r²SCAN can choose the wrong magnetic order, or give one to a crystal that really has none."], "caution": "Some of these results are doubtful; see the notes after them.", "values": {"largest_longitudinal_e_C_per_m2": 0.22, "largest_longitudinal_d_pC_per_N": 4.7, "largest_shear_d_pC_per_N": 8.8, "size_of_hydrostatic_d_pC_per_N": 0.0, "largest_longitudinal_g_mV_m_per_N": 47.4, "largest_thickness_coupling_k2_percent": 0.5, "largest_shear_thickness_coupling_k2_percent": 1.6, "largest_clamped_film_e31f_C_per_m2": 0.22, "largest_harvesting_figure_GPa": 0.5, "e_C_per_m2": {"e14": 0.19, "e36": 0.2}, "d_pC_per_N": {"d14": 8.8, "d36": 6.6}, "elastic_constants_GPa": {"C11": 73.0, "C12": 56.4, "C13": 53.1, "C33": 80.4, "C44": 21.1, "C66": 30.3}}, "structure": {"cell": {"a": 5.542, "c": 11.906}, "sites": [["Ag", "4d", 0, 0.5, 0.25], ["Fe", "2a", 0, 0, 0], ["Sn", "2b", 0, 0, 0.5], ["S", "8i", 0.2407, 0.2407, 0.1139]], "relaxed_in": "r²SCAN", "starting_structure": "a calculated one from the Materials Project"}, "ground_state": {"method": "r²SCAN", "program": "dft", "energy_above_hull_meV_per_atom": 26, "magnetic_order": "antiferromagnetic"}, "notes_on_the_results": {"notes": ["Perturbation theory here doesn't take r²SCAN with spin, so the electronic permittivity, on which k² and g rest in part, is PBEsol+U's. HSE06 gave no electronic permittivity. The response to a field didn't converge with the k-points of our usual mesh, and no finer one was run. So PBEsol stood in for HSE06, with a U of 3.5 eV on Fe. In our tests PBEsol+U's value was 8 to 34% above HSE06's in seven magnets, and 81% in one with a narrow gap, so it doesn't compare well with another crystal's in HSE06.", "The longitudinal e is largest in size along (x, y, z) = (0.58, 0.58, 0.58), at +0.22 C/m². Of that, −0.63 comes from the electrons with the atoms held, and +0.85 from the atoms' shifts.", "A plate's most nearly longitudinal thickness vibration has a coupling k² of up to 0.5%, with the plate's normal along (x, y, z) = (0.57, 0.57, 0.60). Along it, the static permittivity with the cell held is 10.9, and the stiffness against stretching is 93 GPa. A shear thickness vibration's k² is up to 1.6%, with the normal along the lattice's [110]. Its motion is along (x, y, z) = (0.00, 0.00, 1.00), with an e of 0.19 C/m² in size and a stiffness at zero field of 21.1 GPa. The static permittivity along that normal is 11.2.", "In a film that its substrate holds in the plane, the transverse coefficient e₃₁,f, which is the charge on its faces for a stretch in the plane, is up to 0.22 C/m² in size, with the film's normal along (x, y, z) = (0.59, 0.59, 0.54). With that normal, e₃₁,f is −0.22 C/m² for a stretch along (x, y, z) = (−0.39, −0.39, 0.84), against −0.21 for one across that. Of the −0.22, +0.69 comes from the electrons with the atoms held, and −0.91 from the atoms' shifts. The harvesting figure e₃₁,f²/ε is up to 0.5 GPa, with the normal along (x, y, z) = (0.59, 0.59, 0.55), where the film's relative permittivity is 11.0.", "In size, the largest longitudinal d is 4.7 pC/N, along (x, y, z) = (0.58, 0.58, 0.58). The largest voltage coefficient g of a plate with electrodes on its faces, which is d over the free crystal's permittivity, both along its normal, is 47.4 mV m/N, along (x, y, z) = (0.57, 0.57, 0.59). The largest shear coefficient of any cut is 8.8 pC/N in size, with the field along a, and the shear in the plane normal to the field. The crystal isn't polar, so an equal pressure on all sides gives no polarisation.", "The electrons' and the atoms' parts largely cancel, so e and the figures that follow from it are rough.", "For comparison, the crystal was relaxed again and calculated wholly in PBEsol, with a U of 3.5 eV on Fe. Its volume there is 2.2% smaller. That gives a largest longitudinal e of 0.20 C/m² and d of 4.0 pC/N. That relaxation, and any run in PBEsol with phonons or Berry phases, count in this record's times, but not in its values.", "The remaining notes are on the crystal's structure and ground state.", "Without a U, the gap in r²SCAN of a compound with moments on an open d shell can be several times too narrow."]}, "run_times": {"this_property": ["r²SCAN finite-difference Γ-point phonons with their ground state (16 atoms, 120 k-points, spin-polarised): 48 min on 16 vCPUs (AMD EPYC).", "r²SCAN single point with Berry-phase polarisation, 34 runs (16 atoms, spin-polarised): from 4.6 min to 16 min (both of those: 7×7×7 k-mesh) on 16 vCPUs, summing to 5.4 h.", "HSE06 single point (16 atoms, 24 k-points, spin-polarised): 65 s on 16 vCPUs (AMD EPYC).", "HSE06 DFPT permittivity and Born charges with their ground state (16 atoms, 24 k-points, spin-polarised): 69 min on 32 vCPUs (AMD EPYC).", "PBEsol+U single point, 6 runs (16 atoms, spin-polarised): from 12 s (24 k-points, light settings) to 20 s (30 k-points) on 4 vCPUs (AMD EPYC), summing to 99 s.", "PBEsol+U single point, 3 runs (16 atoms, spin-polarised): from 17 s (120 k-points) to 25 s (160 k-points) on 16 vCPUs (AMD EPYC), summing to 64 s.", "PBEsol+U search for the lowest filling of the orbitals, 3 runs (16 atoms, spin-polarised, light settings): from 11 s (15 k-points) to 12 s (12 k-points) on 4 vCPUs (AMD EPYC), summing to 35 s.", "PBEsol+U single point with band energies, 4 runs (16 atoms, 120 k-points, spin-polarised): from 14 s (bands at 5 k-points) to 54 s (bands at 140 k-points) on 16 vCPUs (AMD EPYC), summing to 2.2 min.", "PBEsol+U DFPT permittivity and Born charges with their ground state (16 atoms, 120 k-points, 672-point k-mesh for the field's response in a reduced basis, spin-polarised): 19 min on 32 vCPUs (Intel Xeon).", "PBEsol+U relaxation (16 atoms, 64 k-points, spin-polarised, 6 steps): 25 s on 16 vCPUs (AMD EPYC).", "PBEsol+U DFPT Γ-point phonons, permittivity and Born charges with their ground state (16 atoms, 120 k-points, 672-point k-mesh for the field's response in a reduced basis, spin-polarised): 63 min on 32 vCPUs (Intel Xeon).", "PBEsol+U single point with Berry-phase polarisation, 9 runs (16 atoms, 8×8×8 k-mesh, spin-polarised): 5.0 to 10 min each on 32 vCPUs (AMD EPYC), summing to 65 min.", "Together these used 215 vCPU-hours."]}}